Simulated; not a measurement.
{"formula": "ZrNF", "space_group": "P2_1/c", "property": "infrared spectrum", "method": {"name": "r²SCAN, from the harmonic vibrations at Γ and the Born charges", "program": "dft", "known_error": "In our tests of r²SCAN on 200 measured infrared and Raman lines of 41 crystals, half of the frequencies were within 1.6% and nine in ten within 7%, soft ones worst, but no intensity was compared with a measurement."}, "notes": ["By symmetry, the optical modes are 9Ag + 9Bg, seen in Raman spectra alone; and 8Au + 7Bu, seen in infrared spectra alone.", "Only a few kinds of bond are examined in naming a mode's motion, so it may also stretch others.", "The lines are at their harmonic, transverse frequencies. Stability away from Γ wasn't calculated. Intensities are areas, averaged over directions and for a mole of the formula as it's written. A relative one has the largest as 100, and is null where symmetry forbids the line. Brackets give the direction of the field that is absorbed. Only the main shares of the kinetic energy are given.", "The remaining notes are on the crystal's structure and ground state.", "The gap in r²SCAN is typically 20 to 30% too narrow, by our tests."], "caution": "Some of these results are doubtful; see the notes after them.", "values": {"infrared_active_lines": 15, "strongest_line_cm-1": 460, "its_intensity_km_per_mol": 1467, "total_intensity_km_per_mol": 4316, "highest_polar_longitudinal_frequency_cm-1": 829, "lines": [{"frequency_cm-1": 100, "symmetry": "Ag", "relative_intensity": null, "raman_active": true, "kinetic_energy": "F 99%"}, {"frequency_cm-1": 129, "symmetry": "Bu (⊥ b)", "relative_intensity": 5, "raman_active": false, "kinetic_energy": "F 84%", "motion": "stretches Zr–F"}, {"frequency_cm-1": 139, "symmetry": "Au (∥ b)", "relative_intensity": 8, "raman_active": false, "kinetic_energy": "F 81%, Zr 18%", "motion": "stretches Zr–F"}, {"frequency_cm-1": 157, "symmetry": "Ag", "relative_intensity": null, "raman_active": true, "kinetic_energy": "Zr 93%"}, {"frequency_cm-1": 175, "symmetry": "Ag", "relative_intensity": null, "raman_active": true, "kinetic_energy": "Zr 94%"}, {"frequency_cm-1": 180, "symmetry": "Au (∥ b)", "relative_intensity": 0, "raman_active": false, "kinetic_energy": "Zr 84%"}, {"frequency_cm-1": 191, "symmetry": "Bg", "relative_intensity": null, "raman_active": true, "kinetic_energy": "Zr 93%"}, {"frequency_cm-1": 225, "symmetry": "Au (∥ b)", "relative_intensity": 0, "raman_active": false, "kinetic_energy": "Zr 69%, F 29%"}, {"frequency_cm-1": 229, "symmetry": "Bg", "relative_intensity": null, "raman_active": true, "kinetic_energy": "F 91%"}, {"frequency_cm-1": 232, "symmetry": "Bu (⊥ b)", "relative_intensity": 3, "raman_active": false, "kinetic_energy": "F 93%"}, {"frequency_cm-1": 233, "symmetry": "Bg", "relative_intensity": null, "raman_active": true, "kinetic_energy": "Zr 91%"}, {"frequency_cm-1": 249, "symmetry": "Ag", "relative_intensity": null, "raman_active": true, "kinetic_energy": "F 85%", "motion": "stretches Zr–F"}, {"frequency_cm-1": 258, "symmetry": "Au (∥ b)", "relative_intensity": 2, "raman_active": false, "kinetic_energy": "F 69%, Zr 31%"}, {"frequency_cm-1": 290, "symmetry": "Bg", "relative_intensity": null, "raman_active": true, "kinetic_energy": "F 68%, Zr 31%", "motion": "stretches Zr–F"}, {"frequency_cm-1": 304, "symmetry": "Ag", "relative_intensity": null, "raman_active": true, "kinetic_energy": "F 57%, N 22%, Zr 21%", "motion": "stretches Zr–F"}, {"frequency_cm-1": 322, "symmetry": "Au (∥ b)", "relative_intensity": 2, "raman_active": false, "kinetic_energy": "F 60%, N 30%", "motion": "stretches Zr–F"}, {"frequency_cm-1": 333, "symmetry": "Ag", "relative_intensity": null, "raman_active": true, "kinetic_energy": "Zr 80%"}, {"frequency_cm-1": 333, "symmetry": "Bu (⊥ b)", "relative_intensity": 14, "raman_active": false, "kinetic_energy": "Zr 64%, F 35%", "motion": "stretches Zr–F"}, {"frequency_cm-1": 350, "symmetry": "Bg", "relative_intensity": null, "raman_active": true, "kinetic_energy": "Zr 55%, F 43%"}, {"frequency_cm-1": 366, "symmetry": "Bg", "relative_intensity": null, "raman_active": true, "kinetic_energy": "F 64%, Zr 18%, N 18%", "motion": "stretches Zr–F"}, {"frequency_cm-1": 385, "symmetry": "Bu (⊥ b)", "relative_intensity": 16, "raman_active": false, "kinetic_energy": "F 49%, Zr 48%", "motion": "stretches Zr–F"}, {"frequency_cm-1": 404, "symmetry": "Au (∥ b)", "relative_intensity": 80, "raman_active": false, "kinetic_energy": "N 80%", "motion": "stretches Zr–N"}, {"frequency_cm-1": 405, "symmetry": "Bu (⊥ b)", "relative_intensity": 17, "raman_active": false, "kinetic_energy": "N 94%", "motion": "stretches Zr–N"}, {"frequency_cm-1": 418, "symmetry": "Ag", "relative_intensity": null, "raman_active": true, "kinetic_energy": "N 91%", "motion": "stretches Zr–N"}, {"frequency_cm-1": 447, "symmetry": "Au (∥ b)", "relative_intensity": 36, "raman_active": false, "kinetic_energy": "N 74%, F 23%", "motion": "stretches Zr–N"}, {"frequency_cm-1": 457, "symmetry": "Ag", "relative_intensity": null, "raman_active": true, "kinetic_energy": "N 68%, F 32%", "motion": "stretches Zr–N and Zr–F"}, {"frequency_cm-1": 460, "symmetry": "Bu (⊥ b)", "relative_intensity": 100, "raman_active": false, "kinetic_energy": "N 88%", "motion": "stretches Zr–N"}, {"frequency_cm-1": 476, "symmetry": "Bg", "relative_intensity": null, "raman_active": true, "kinetic_energy": "N 80%, F 20%"}, {"frequency_cm-1": 633, "symmetry": "Bu (⊥ b)", "relative_intensity": 6, "raman_active": false, "kinetic_energy": "N 86%", "motion": "stretches Zr–N"}, {"frequency_cm-1": 672, "symmetry": "Bg", "relative_intensity": null, "raman_active": true, "kinetic_energy": "N 99%", "motion": "stretches Zr–N"}, {"frequency_cm-1": 688, "symmetry": "Ag", "relative_intensity": null, "raman_active": true, "kinetic_energy": "N 99%", "motion": "stretches Zr–N"}, {"frequency_cm-1": 809, "symmetry": "Bg", "relative_intensity": null, "raman_active": true, "kinetic_energy": "N 98%", "motion": "stretches Zr–N"}, {"frequency_cm-1": 810, "symmetry": "Au (∥ b)", "relative_intensity": 3, "raman_active": false, "kinetic_energy": "N 98%", "motion": "stretches Zr–N"}]}, "structure": {"cell": {"a": 5.376, "b": 5.323, "c": 5.395, "beta": 99.98}, "sites": [["Zr", "4e", 0.1796, 0.0214, 0.2848], ["N", "4e", 0.0374, 0.7473, 0.5092], ["F", "4e", 0.4508, 0.1708, 0.6591]], "relaxed_in": "r²SCAN", "starting_structure": "a calculated one from the Materials Project"}, "ground_state": {"method": "r²SCAN", "program": "dft", "energy_above_hull_meV_per_atom": 0, "magnetic_order": "none"}, "notes_on_the_results": {"notes": ["The second strongest line, at 404 cm⁻¹, is 80% as strong as the strongest, so a small error could make them change places.", "The Born charges, as means over directions and each element's atoms, are 4.99 for Zr, −3.51 for N and −1.48 for F. A line's dipole needn't follow from the mean Born charges, since their principal values run from 3.50 to 5.91 for Zr, from −4.92 to −1.39 for N and from −2.37 to −0.67 for F."]}, "run_times": {"this_property": ["r²SCAN DFPT Γ-point phonons, permittivity and Born charges with their ground state (12 atoms, 72 k-points, further k-points of its own for the field's response): 18 s on 16 vCPUs (AMD EPYC)."]}}